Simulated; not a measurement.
{"formula": "ErCrTeO6", "space_group": "P-31c", "property": "infrared spectrum", "method": {"name": "r²SCAN+U (U = 1 eV on Cr), from the harmonic vibrations at Γ and the Born charges, with those charges from Berry phases, and with the electronic permittivity in HSE06", "program": "our DFT code", "known_error": "In our tests of r²SCAN on 200 measured infrared and Raman lines of 41 crystals, half of the frequencies were within 1.6% and nine in ten within 7%, soft ones worst, but no intensity was compared with a measurement; none of those tests used our PAW files with 4f in the core or was on a magnet."}, "notes": ["By symmetry, the optical modes are 3A1g + 8Eg, seen in Raman spectra alone; 5A2u + 9Eu, seen in infrared spectra alone; and 4A1u + 5A2g, seen in neither.", "Only a few kinds of bond are examined in naming a mode's motion, so it may also stretch others.", "The magnetic order has less symmetry than the atoms, and the modes are averaged over its domains, so any splitting that it causes is left out.", "The lines are at their harmonic, transverse frequencies. Stability away from Γ wasn't calculated. Intensities are areas, averaged over directions and for a mole of the formula as it's written. A relative one has the largest as 100, and is null where symmetry forbids the line. Brackets give the direction of the field that is absorbed. Only the main shares of the kinetic energy are given.", "The values leave out spin–orbit coupling.", "The remaining notes are on the crystal's structure and ground state.", "Er is calculated as trivalent, with its 4f electrons held in the core, so their moment and levels are left out. Its PAW file is pslibrary's, regenerated with an added f projector that was set by agreement with VASP.", "In our tests on oxides, the gap in r²SCAN with a U missed measured ones by 0.5 eV on average, and was about as often too wide as too narrow.", "The ground state's values with spin–orbit coupling are our DFT code's without it, plus the changes that VASP finds in r²SCAN+U, since our DFT code can't add it with our PAW files that hold 4f electrons in the core.", "r²SCAN+U can choose the wrong magnetic order, or give one to a crystal that really has none."], "caution": "Some of these results are doubtful; see the notes after them.", "values": {"infrared_active_lines": 14, "strongest_line_cm-1": 475, "its_intensity_km_per_mol": 2271, "total_intensity_km_per_mol": 6563, "highest_polar_longitudinal_frequency_cm-1": 750, "lines": [{"frequency_cm-1": 108, "symmetry": "Eu (⊥ c)", "relative_intensity": 0, "raman_active": false, "kinetic_energy": "Er 98%"}, {"frequency_cm-1": 114, "symmetry": "Eg", "relative_intensity": null, "raman_active": true, "kinetic_energy": "Te 49%, O 31%, Cr 19%"}, {"frequency_cm-1": 146, "symmetry": "Eu (⊥ c)", "relative_intensity": 13, "raman_active": false, "kinetic_energy": "Er 62%, Te 17%"}, {"frequency_cm-1": 147, "symmetry": "A2u (∥ c)", "relative_intensity": 10, "raman_active": false, "kinetic_energy": "Er 54%, O 33%"}, {"frequency_cm-1": 150, "symmetry": "A2g", "relative_intensity": null, "raman_active": false, "kinetic_energy": "Te 59%, O 31%"}, {"frequency_cm-1": 174, "symmetry": "A1u", "relative_intensity": null, "raman_active": false, "kinetic_energy": "Er 98%"}, {"frequency_cm-1": 213, "symmetry": "A2g", "relative_intensity": null, "raman_active": false, "kinetic_energy": "Cr 67%, Te 20%"}, {"frequency_cm-1": 217, "symmetry": "A2u (∥ c)", "relative_intensity": 0, "raman_active": false, "kinetic_energy": "Cr 53%, Te 38%"}, {"frequency_cm-1": 229, "symmetry": "Eu (⊥ c)", "relative_intensity": 1, "raman_active": false, "kinetic_energy": "O 98%"}, {"frequency_cm-1": 271, "symmetry": "Eg", "relative_intensity": null, "raman_active": true, "kinetic_energy": "O 94%"}, {"frequency_cm-1": 292, "symmetry": "A2u (∥ c)", "relative_intensity": 2, "raman_active": false, "kinetic_energy": "O 79%"}, {"frequency_cm-1": 332, "symmetry": "A2g", "relative_intensity": null, "raman_active": false, "kinetic_energy": "O 88%"}, {"frequency_cm-1": 337, "symmetry": "Eu (⊥ c)", "relative_intensity": 30, "raman_active": false, "kinetic_energy": "O 82%, Te 17%"}, {"frequency_cm-1": 356, "symmetry": "Eg", "relative_intensity": null, "raman_active": true, "kinetic_energy": "O 78%, Te 22%"}, {"frequency_cm-1": 357, "symmetry": "A1u", "relative_intensity": null, "raman_active": false, "kinetic_energy": "O 100%"}, {"frequency_cm-1": 378, "symmetry": "Eu (⊥ c)", "relative_intensity": 0, "raman_active": false, "kinetic_energy": "Cr 59%, Te 26%"}, {"frequency_cm-1": 386, "symmetry": "Eg", "relative_intensity": null, "raman_active": true, "kinetic_energy": "Cr 63%, O 21%, Te 17%"}, {"frequency_cm-1": 391, "symmetry": "A1g", "relative_intensity": null, "raman_active": true, "kinetic_energy": "O 100%"}, {"frequency_cm-1": 475, "symmetry": "Eu (⊥ c)", "relative_intensity": 100, "raman_active": false, "kinetic_energy": "O 82%, Cr 16%", "motion": "stretches Cr–O"}, {"frequency_cm-1": 491, "symmetry": "Eg", "relative_intensity": null, "raman_active": true, "kinetic_energy": "O 89%", "motion": "stretches Cr–O"}, {"frequency_cm-1": 504, "symmetry": "Eu (⊥ c)", "relative_intensity": 33, "raman_active": false, "kinetic_energy": "O 95%", "motion": "stretches Cr–O"}, {"frequency_cm-1": 513, "symmetry": "Eg", "relative_intensity": null, "raman_active": true, "kinetic_energy": "O 95%", "motion": "stretches Cr–O"}, {"frequency_cm-1": 527, "symmetry": "A2u (∥ c)", "relative_intensity": 25, "raman_active": false, "kinetic_energy": "O 73%, Cr 24%", "motion": "stretches Cr–O"}, {"frequency_cm-1": 546, "symmetry": "A2g", "relative_intensity": null, "raman_active": false, "kinetic_energy": "O 88%", "motion": "stretches Cr–O"}, {"frequency_cm-1": 587, "symmetry": "Eu (⊥ c)", "relative_intensity": 15, "raman_active": false, "kinetic_energy": "O 98%", "motion": "stretches Te–O"}, {"frequency_cm-1": 587, "symmetry": "A1g", "relative_intensity": null, "raman_active": true, "kinetic_energy": "O 100%", "motion": "stretches Cr–O"}, {"frequency_cm-1": 593, "symmetry": "A1u", "relative_intensity": null, "raman_active": false, "kinetic_energy": "O 100%", "motion": "stretches Cr–O"}, {"frequency_cm-1": 612, "symmetry": "A2u (∥ c)", "relative_intensity": 39, "raman_active": false, "kinetic_energy": "O 85%", "motion": "stretches Te–O"}, {"frequency_cm-1": 612, "symmetry": "Eg", "relative_intensity": null, "raman_active": true, "kinetic_energy": "O 98%", "motion": "stretches Te–O"}, {"frequency_cm-1": 667, "symmetry": "Eu (⊥ c)", "relative_intensity": 20, "raman_active": false, "kinetic_energy": "O 94%", "motion": "stretches Te–O"}, {"frequency_cm-1": 682, "symmetry": "Eg", "relative_intensity": null, "raman_active": true, "kinetic_energy": "O 94%", "motion": "stretches Te–O"}, {"frequency_cm-1": 715, "symmetry": "A1u", "relative_intensity": null, "raman_active": false, "kinetic_energy": "O 99%", "motion": "stretches Te–O"}, {"frequency_cm-1": 723, "symmetry": "A1g", "relative_intensity": null, "raman_active": true, "kinetic_energy": "O 100%", "motion": "stretches Te–O"}, {"frequency_cm-1": 748, "symmetry": "A2g", "relative_intensity": null, "raman_active": false, "kinetic_energy": "O 80%", "motion": "stretches Te–O"}]}, "structure": {"cell": {"a": 5.108, "c": 9.597}, "sites": [["Er", "2b", 0, 0, 0], ["Cr", "2c", "1/3", "2/3", 0.25], ["Te", "2d", "2/3", "1/3", 0.25], ["O", "12i", 0.009, 0.3633, 0.639]], "relaxed_in": "r²SCAN+U (U = 1 eV on Cr)", "starting_structure": "a calculated one from the Materials Project"}, "ground_state": {"method": "r²SCAN+U", "program": "our DFT code", "energy_above_hull_meV_per_atom": 0, "magnetic_order_without_4f_moments": "antiferromagnetic"}, "notes_on_the_results": {"notes": ["The field's k-mesh was a little too coarse. So HSE06's response is corrected by half of the change that PBEsol+U shows from that mesh to a converged one, since HSE06's electronic permittivity changed by about that share in our tests. Uncorrected, the mean electronic permittivity is 3.77. In our tests HSE06's electronic permittivity was 5% below the measured one in MnO, and 7 to 25% below PBEsol+U's in four oxides.", "The Born charges, as means over directions and each element's atoms, are 4.32 for Er, 2.94 for Cr, 5.06 for Te and −2.05 for O. A line's dipole needn't follow from the mean Born charges, since their principal values run from 1.99 to 3.41 for Cr and from −2.66 to −1.12 for O.", "The remaining notes are on the crystal's structure and ground state.", "Learned potentials relaxed some other structures of this formula and put them higher, and DFT didn't calculate them, so one may still be lower."]}, "run_times": {"this_property": ["Our DFT code, r²SCAN+U finite-difference Γ-point phonons with their ground state (36 atoms, 24 k-points, spin-polarised): 29 min on 16 vCPUs (AMD EPYC).", "Our DFT code, r²SCAN+U single point with Berry-phase polarisation, 28 runs (36 atoms, 45 k-points, spin-polarised): 27 to 78 s each on 16 vCPUs, summing to 23 min.", "Our DFT code, HSE06 single point (36 atoms, 6 k-points, spin-polarised): 3.5 min on 16 vCPUs (AMD EPYC).", "Our DFT code, HSE06 DFPT permittivity and Born charges with their ground state (36 atoms, 6 k-points, spin-polarised): 25 min on 32 vCPUs (AMD EPYC).", "Our DFT code, PBEsol+U single point (36 atoms, 24 k-points, spin-polarised): 61 s on 4 vCPUs (AMD EPYC).", "Our DFT code, PBEsol+U single point (36 atoms, 90 k-points, spin-polarised): 45 s on 16 vCPUs (AMD EPYC).", "Our DFT code, PBEsol+U single point with band energies, 2 runs (36 atoms, 90 k-points, spin-polarised): 31 s (bands at 10 k-points) and 69 s (bands at 47 k-points) on 16 vCPUs (AMD EPYC).", "Our DFT code, PBEsol+U DFPT permittivity and Born charges with their ground state, 2 runs (36 atoms, spin-polarised): 1.9 min (6 k-points) and 11 min (45 k-points, 96-point k-mesh for the field's response in a reduced basis) on 16 vCPUs (AMD EPYC).", "Together these used 32 vCPU-hours."]}}